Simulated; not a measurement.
{"formula": "Np2H4S", "space_group": "R-3m", "property": "Mössbauer parameters", "of": {"nucleus": "237Np"}, "method": {"name": "r²SCAN", "program": "dft", "known_error": "In our tests its isomer shifts missed 6 measured ones by 6 mm/s on average, of a range of 92."}, "notes": ["The parameters are for atoms at rest. They are calculated with harder PAW data than usual. Velocities are for the γ ray of 59.54 keV. The coupling is eQVzz, for the ground level's tabulated quadrupole moment Q of +3886 mb (Stone, IAEA, INDC(NDS)-0833, 2021).", "The isomer shift is against NpAl₂, from the density at the nucleus by a straight line that is fitted to the measured shifts of 6 sites. So few sites, of which only one is in a metal, make the known error itself unsure. The one of Np(VI) was missed by 16 mm/s when it was left out of the fit. We haven't compared this nucleus's calculated couplings with measured ones.", "Spin–orbit coupling is left out, which can move the gradients at and beside Np. In our tests it moved some heavy elements' by next to nothing, and Bi's in Bi₂Se₃ by over half.", "The gradients are those of the magnetic state, whose order, uneven filling of the orbitals or slight distortion can give a site a gradient or an asymmetry that the structure's symmetry forbids.", "The remaining notes are on the crystal's structure and ground state.", "A partly filled 5f shell has several states in r²SCAN, and a calculation can end in one that is up to 0.1 eV per atom above the lowest, with another gap and another ranking of the magnetic orders.", "The ground state's moments on neptunium are the spins alone, without the orbital moments that spin–orbit coupling brings. The real moments on neptunium, and their order, may be quite different, or they may vanish.", "r²SCAN puts the filled 5f levels of neptunium too high and the empty ones too low, so the real gap may be much wider than r²SCAN's.", "r²SCAN can choose the wrong magnetic order, or give one to a crystal that really has none."], "caution": "The crystal's structure or ground state is in some doubt; see the notes after the results.", "structure": {"cell": {"a": 3.834, "c": 21.261}, "sites": [["Np", "6c", 0, 0, 0.2445], ["H", "6c", 0, 0, 0.1359], ["H", "6c", 0, 0, 0.4331], ["S", "3a", 0, 0, 0]], "relaxed_in": "r²SCAN", "starting_structure": "a calculated one from the Alexandria database"}, "values": {"sites": {"Np": {"isomer_shift_mm_per_s": 20, "quadrupole_coupling_mm_per_s": null}}}, "ground_state": {"method": "r²SCAN", "program": "dft", "energy_above_hull_meV_per_atom": 47, "magnetic_order": "antiferromagnetic"}, "notes_on_the_results": {"notes": ["At Np the calculation gives a quadrupole coupling eQVzz of +27.20 mm/s, from Vzz = +13.9 along c (towards a neighbouring H) and η = 0.68, with Vzz in 10²¹ V/m².", "No quadrupole coupling is given as a value, since the f shell may be partly filled, and this calculation can't be relied on for which of its orbitals are filled.", "No hyperfine field is given, since at Np it usually comes mostly from the 5f electrons' orbital moment, which needs spin–orbit coupling.", "The remaining notes are on the crystal's structure and ground state.", "A distortion to a lower symmetry shifts atoms by up to 0.01 Å, which is averaged out in the structure that is given."]}, "run_times": {"this_property": ["r²SCAN single point with electric field gradients (14 atoms, 256 k-points, spin-polarised, 800 eV cutoff): 4.4 min on 16 vCPUs (Intel Xeon)."]}}